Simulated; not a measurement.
{"formula": "CaI2", "space_group": "P-3m1", "property": "the gap and the moments in a hybrid functional", "method": {"name": "a hybrid functional, starting from the crystal as relaxed in r²SCAN+rVV10", "program": "dft", "settings": {"hybrid": "r2SCAN0"}, "run_in": "r²SCAN0", "as_run": ["The DFT code calculated the crystal as relaxed in r²SCAN+rVV10, with no atom moved, in r²SCAN0, which has 25% exact exchange at every range, with the rest of exchange and correlation from r²SCAN."], "in_general": "Bands and any moments are made self-consistent in the hybrid from the ground state's magnetic order, with atoms held and without spin–orbit coupling. The less a crystal screens, the more exact exchange it needs. In our tests against 125 nonmagnetic solids' measured gaps, HSE06 was mostly nearer where PBE0 gave under 5 eV, which averaged 0.5 too wide. PBE0 was nearer above. Beyond 6.5 eV both fell short. The DFT code gives the levels and the moments, and our own scripts find the band edges among them.", "caveats": ["Spin–orbit coupling, which is left out, may narrow this gap. In our tests on 207 iodides, pooled over methods from PBE and r²SCAN to hybrids and G₀W₀, it took 0.2 eV off the gap in the median, and up to 0.5."]}, "notes": ["The DFT code calculated the crystal as relaxed in r²SCAN+rVV10, with no atom moved, in r²SCAN0, which has 25% exact exchange at every range, with the rest of exchange and correlation from r²SCAN."], "structure": {"cell": {"a": 4.468, "c": 6.973}, "sites": [["Ca", "1a", 0, 0, 0], ["I", "2d", "1/3", "2/3", 0.2541]], "relaxed_in": "r²SCAN+rVV10", "starting_structure": "a calculated one from the Materials Project"}, "values": {"band_gap_by_r²SCAN0_in_eV": 5.54}, "notes_on_the_results": {"notes": ["Band gap (r²SCAN0): 5.54 eV, indirect, from Γ to M. The least direct gap is 6.29 eV, at Γ. Spin–orbit coupling, which is left out, may narrow this gap. In our tests on 207 iodides, pooled over methods from PBE and r²SCAN to hybrids and G₀W₀, it took 0.2 eV off the gap in the median, and up to 0.5. r²SCAN+rVV10's own gap is 3.90 eV, and its least direct gap is 4.68 eV."]}, "run_times": {"this_calculation": ["r²SCAN0 single point with band energies (3 atoms, 75 k-points, bands at 4 k-points): 18 s on 16 vCPUs (AMD EPYC)."]}}